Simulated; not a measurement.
{"formula": "Sc2Rh2Au", "space_group": "P4/mbm", "property": "Mössbauer parameters", "of": {"nucleus": "197Au"}, "method": {"name": "r²SCAN", "program": "dft", "known_error": "Those of linear gold(I) were 11 to 38% too small, and those of square-planar gold(III) up to 1.9 mm/s off, most of all where the measured one is near zero."}, "notes": ["Spin–orbit coupling is left out, which can move the gradients at and beside Au. In our tests it moved some heavy elements' by next to nothing, and Bi's in Bi₂Se₃ by over half.", "The line was fitted to shifts from −1.47 to +2.45 mm/s, so one outside that range may be further off."], "values": {"sites": {"Au": {"isomer_shift_mm_per_s": null, "quadrupole_splitting_mm_per_s": 3.37, "Vzz_1e21_V_per_m2": 31.8, "asymmetry": 0, "Vzz_axis": "along c"}}}, "structure": {"cell": {"a": 7.173, "c": 3.377}, "sites": [["Sc", "4g", 0.167, 0.667, 0], ["Rh", "4h", 0.3639, 0.8639, 0.5], ["Au", "2b", 0, 0, 0.5]], "relaxed_in": "r²SCAN", "starting_structure": "a calculated one from the Alexandria database"}, "ground_state": {"method": "r²SCAN", "program": "dft", "energy_above_hull_meV_per_atom": 102, "magnetic_order": "none"}, "notes_on_the_results": {"notes": ["The parameters are for atoms at rest. Velocities are for the γ ray of 77.3 keV. The splitting has the sign of eQVzz, for the ground level's tabulated quadrupole moment Q of +547 mb (Stone, IAEA, INDC(NDS)-0833, 2021).", "At Au the isomer shift comes out as +3.87 mm/s.", "By Löwdin's projections in the DFT code, Au's d orbitals hold 9.66 electrons, and dxy + dx²−y² − (dxz + dyz)/2 − dz² is −0.07, with z along the axis of Vzz. These counts move charge from anions to cations, so they compare only between sites with like neighbours, and to about 0.03 electron. A positive imbalance makes Vzz more positive, but uneven p orbitals, which aren't counted, often outweigh it.", "The isomer shift is against a source in Pt, from the density at the nucleus by a straight line that is fitted to the measured shifts of 12 sites. It misses those by nearly a fifth of their range, so the shift isn't given as a value."]}, "run_times": {"this_property": ["r²SCAN single point with electric field gradients (10 atoms, 2,176 k-points): 97 s on 4 vCPUs (Intel Xeon).", "r²SCAN single point with electric field gradients on a coarser k-mesh as a check (10 atoms, 1,078 k-points): 68 s on 4 vCPUs (Intel Xeon).", "r²SCAN single point (10 atoms, 500 k-points): 17 s on 4 vCPUs (AMD EPYC).", "Together these used 12 vCPU-minutes."]}}